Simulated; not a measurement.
{"formula": "Mn2Au6Al", "space_group": "P4_2/mnm", "property": "electric field gradients and quadrupole couplings", "method": {"name": "r²SCAN", "program": "dft", "known_error": "These runs use the DFT code's usual PAW data, as the ground state did."}, "notes": ["The gradients are for atoms at rest. Vzz is the tensor's principal value of largest size. A coupling is the size of eQVzz/h, for the isotope's tabulated quadrupole moment Q (Stone, IAEA, INDC(NDS)-0833, 2021). A site's number counts its element's sites in the structure's order.", "Spin–orbit coupling is left out, which can move the gradients at and beside Au. In our tests it moved some heavy elements' by next to nothing, and Bi's in Bi₂Se₃ by over half.", "The remaining notes are on the crystal's structure and ground state.", "r²SCAN can give a metal moments that are too large, or that the real one lacks, and can choose the wrong order."], "caution": "Some of these results are doubtful; see the notes after them.", "structure": {"cell": {"a": 8.334, "c": 4.318}, "sites": [["Mn", "4f", 0.3019, 0.3019, 0], ["Au", "4g", 0.3709, 0.6291, 0], ["Au", "8i", 0.0268, 0.6768, 0], ["Al", "2a", 0, 0, 0]], "relaxed_in": "r²SCAN", "starting_structure": "a calculated one from the Alexandria database"}, "values": {"sites": {"Mn": {"Vzz_1e21_V_per_m2": 0.45, "asymmetry": 0.4, "isotope": "55Mn", "quadrupole_coupling_size_MHz": 3.61, "highest_NQR_line_MHz": 1.05}, "Au1": {"Vzz_1e21_V_per_m2": -3.2, "asymmetry": 0.43, "Vzz_axis": "at right angles to c", "isotope": "197Au", "quadrupole_coupling_size_MHz": 42.3, "highest_NQR_line_MHz": 21.8}, "Au2": {"Vzz_1e21_V_per_m2": 4.59, "asymmetry": 0.08, "Vzz_axis": "at right angles to c", "isotope": "197Au", "quadrupole_coupling_size_MHz": 60.7, "highest_NQR_line_MHz": 30.4}, "Al": {"Vzz_1e21_V_per_m2": -0.79, "asymmetry": 0.79, "isotope": "27Al", "quadrupole_coupling_size_MHz": 2.81, "highest_NQR_line_MHz": 0.769}}}, "ground_state": {"method": "r²SCAN", "program": "dft", "energy_above_hull_meV_per_atom": 8, "magnetic_order": "antiferromagnetic"}, "notes_on_the_results": {"notes": ["At Au1, a coarser mesh of k-points changes the gradient by 13%.", "By Löwdin's projections in the DFT code, Au1's d orbitals hold 9.69 electrons, and dxy + dx²−y² − (dxz + dyz)/2 − dz² is +0.01, with z along the axis of Vzz; Au2's d orbitals hold 9.72 electrons, and dxy + dx²−y² − (dxz + dyz)/2 − dz² is +0.01, with z along the axis of Vzz. These counts move charge from anions to cations, so they compare only between sites with like neighbours, and to about 0.03 electron. A positive imbalance makes Vzz more positive, but uneven p orbitals, which aren't counted, often outweigh it.", "The gradient at Au1 and Au2 is less sure than the known error says. Those of linear gold(I) were 11 to 38% too small, and those of square-planar gold(III) up to 1.9 mm/s off, most of all where the measured one is near zero.", "At Mn and Al, a coarser mesh of k-points may change the gradient by up to a quarter, or by 0.04 × 10²¹ V/m² where it is small.", "The gradients are those of the magnetic state, whose order, uneven filling of the orbitals or slight distortion can give a site a gradient or an asymmetry that the structure's symmetry forbids. Where it makes a site's atoms differ, the largest is given. Vzz runs from +4.10 to +4.59 at Au2. An NQR line leaves out the hyperfine field of that order, which would split it."]}, "run_times": {"this_property": ["r²SCAN single point with electric field gradients (36 atoms, 162 k-points, spin-polarised): 80 s on 16 vCPUs (Intel Xeon).", "r²SCAN single point with electric field gradients on a coarser k-mesh as a check (36 atoms, 90 k-points, spin-polarised): 58 s on 16 vCPUs (Intel Xeon).", "r²SCAN single point (36 atoms, 144 k-points, spin-polarised): 71 s on 16 vCPUs (AMD EPYC).", "Together these used 56 vCPU-minutes."]}}